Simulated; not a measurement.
{"formula": "C6H6MnN4S2", "space_group": "P2_1/c", "property": "magnetic ordering temperature, exchange couplings and magnons", "method": {"name": "r²SCAN+rVV10 fit to collinear orders' energies, with a classical Monte Carlo", "program": "The DFT code and UppASD 6.0.2", "known_error": "On insulators in our tests, it came within a quarter of the measured ordering temperature for 8 of 17, and was mostly too high."}, "notes": ["The couplings are from the energies of collinear orders, with the relaxed crystal held. 8 runs were made, in cells of up to 152 atoms. The k-meshes have 9 to 12 points.", "The Curie–Weiss temperature is much rougher than an ordering temperature, and can have the wrong sign where couplings compete.", "A coupling's neighbours are the number of such pairs that an atom of its first site has, on average.", "With the same couplings, quantum spins S would have mean-field and Curie–Weiss temperatures (S + 1)/S times as large as these classical ones.", "For Cr, Mn, Fe and Ni, r²SCAN's couplings are about 1.2 to 2.2 times too strong (judging by Alaei et al., arXiv:2504.15764). Classical spins order too low, which partly hides that in the temperature.", "The remaining notes are on the crystal's structure and ground state.", "Without a U, the gap in r²SCAN+rVV10 of a compound with moments on an open d shell can be several times too narrow.", "r²SCAN+rVV10 can choose the wrong magnetic order, or give one to a crystal that really has none."], "caution": "Some of these results are doubtful; see the notes after them.", "structure": {"cell": {"a": 8.885, "b": 8.873, "c": 13.722, "beta": 113.6}, "sites": [["Mn", "4e", 0.0146, 0.0496, 0.3884], ["C", "4e", 0.1383, 0.7203, 0.3463], ["C", "4e", 0.1416, 0.6068, 0.609], ["C", "4e", 0.2069, 0.0424, 0.1117], ["C", "4e", 0.3069, 0.0928, 0.6041], ["C", "4e", 0.3512, 0.2952, 0.8887], ["C", "4e", 0.4828, 0.7461, 0.5849], ["N", "4e", 0.0908, 0.727, 0.6056], ["N", "4e", 0.1072, 0.6577, 0.8657], ["N", "4e", 0.167, 0.0543, 0.5638], ["N", "4e", 0.2168, 0.1678, 0.3652], ["H", "4e", 0.1311, 0.1248, 0.1304], ["H", "4e", 0.2082, 0.0693, 0.0343], ["H", "4e", 0.332, 0.0472, 0.1727], ["H", "4e", 0.3968, 0.6694, 0.0358], ["H", "4e", 0.4615, 0.6405, 0.5403], ["H", "4e", 0.4649, 0.729, 0.6584], ["S", "4e", 0.1795, 0.5498, 0.3211], ["S", "4e", 0.4944, 0.1465, 0.6519]], "relaxed_in": "r²SCAN+rVV10", "starting_structure": "a measured one from the Crystallography Open Database"}, "values": {"neel_temperature_K": 19, "mean_field_temperature_K": 72, "curie_weiss_temperature_K": -72, "model_keeps_the_order": true, "magnon_bandwidth_meV": 7.2, "fastest_magnon_speed_km_per_s": 3.7, "mean_spins_with_what_they_induce_μB": {"Mn": 5.0}, "chief_couplings": [{"pair": "Mn–Mn", "distance_Å": 3.3, "neighbours": 1, "spins": "opposed", "J_meV": -11.8}, {"pair": "Mn–Mn", "distance_Å": 5.78, "neighbours": 2, "spins": "opposed", "J_meV": -3.4}]}, "ground_state": {"method": "r²SCAN+rVV10", "program": "dft", "energy_above_hull_meV_per_atom": 245, "magnetic_order": "antiferromagnetic"}, "notes_on_the_results": {"notes": ["They are fitted to E = −Σ J e·e over pairs of unit vectors, so a positive J favours parallel spins. There are 3 couplings, out to 8.0 Å, which take in those of longer bonds. Of the couplings, 1 is too small to tell from none, and taken as none. The fit misses the energies by 0.10 meV per spin, where those energies span 19 meV per spin.", "All of one atom's couplings add up to: Mn +18.6 meV. In such a sum each counts as positive where it favours this order. In the model, parallel spins lie 19 meV per spin above this order, with the structure held.", "In the model this order is stable against every small turn, so no spiral, canting or other order lies lower.", "In one direction its order has next to no stiffness, since its layers or chains are hardly coupled or since couplings cancel, and a lone layer or chain of such spins never quite orders. So the Monte Carlo's figure is only an estimate: the temperature at which the order spreads across the finite sample that was simulated, or across one of its layers. Whether and where the real crystal orders would depend on its anisotropy and on quantum fluctuations, which are left out.", "The magnons are from linear spin-wave theory without anisotropy. The long waves' speed in the slowest direction couldn't be settled.", "The remaining notes are on the crystal's structure and ground state.", "Its volume ends 5% smaller than in the measured structure from which it began. The calculation leaves out thermal and zero-point expansion."]}, "run_times": {"this_property": ["r²SCAN+rVV10 single point, 8 runs (spin-polarised): from 18 s (76 atoms, 12 k-points) to 40 s (152 atoms, 9 k-points) on 16 vCPUs (AMD EPYC), summing to 3.5 min.", "UppASD, classical Heisenberg Monte Carlo temperature scan with the model's ground state and spin waves (4 spins and 6 couplings per cell, supercells of some thousands of spins): 82 s on 16 vCPUs (AMD EPYC).", "Together these used 78 vCPU-minutes."]}}